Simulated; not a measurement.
{"formula": "Er2O2Se", "space_group": "P-3m1", "property": "refractive index and optical absorption", "method": {"name": "r²SCAN by independent particles, moved to HSE06's gap, without excitons, local fields, phonons or spin–orbit coupling", "program": "our DFT code"}, "notes": ["The 4f electrons of Er are held in the core, so every transition from or to them is missing, and the real crystal can absorb light below these onsets.", "The onsets share the error of HSE06's gap. In our tests on six semiconductors with 4f electrons in the core, HSE06's gap was narrower than the measured one, mostly an edge of absorption, by 0.35 eV on average and by up to 0.6.", "The remaining notes are on the crystal's structure and ground state.", "Er is calculated as trivalent, with its 4f electrons held in the core, so their moment and levels are left out. Its PAW file is pslibrary's, regenerated with an added f projector that was set by agreement with VASP.", "The gap in r²SCAN is usually too narrow, but the 4f levels that are left out, above all Pr's and Tb's, can really lie inside a wide gap, and make the real one narrower still."], "values": {"refractive_index_at_long_wavelengths": 2.24, "electronic_permittivity": 5.01, "refractive_index_at_589_nm": 2.31, "refractive_index_at_589_nm_by_polarisation": {"across c": 2.3, "along c": 2.33}, "birefringence_at_long_wavelengths": 0.036, "birefringence_at_589_nm": 0.036, "abbe_number": 25, "onset_of_direct_absorption_at_1_per_μm_eV": 4.15, "onset_above_band_gap_eV": 1.01, "onset_of_direct_absorption_at_10_per_μm_eV": 4.92, "direct_absorption_at_589_nm_per_μm": 0, "efficiency_of_an_ideal_solar_cell_0.5_μm_thick_by_direct_absorption_percent": 0.2}, "structure": {"cell": {"a": 3.779, "c": 6.724}, "sites": [["Er", "2d", "1/3", "2/3", 0.2918], ["O", "2d", "1/3", "2/3", 0.6253], ["Se", "1a", 0, 0, 0]], "relaxed_in": "r²SCAN", "starting_structure": "a measured one from the Crystallography Open Database"}, "ground_state": {"method": "r²SCAN", "program": "our DFT code", "energy_above_hull_meV_per_atom": 0, "magnetic_order_without_4f_moments": "none"}, "notes_on_the_results": {"notes": ["Every transition is moved up by 0.51 eV, which makes the least direct gap 3.23 eV, as in HSE06. The band gap in HSE06 is 3.14 eV, and without phonons nothing is absorbed between the two.", "The transition across r²SCAN's least direct gap, at Γ, is weak: its Kane energy 2|p|²/m is 0.04 eV, as a mean over polarisations (0.05 across c and 0.00 along c). That is summed over the 2 transitions within about 0.03 eV of the lowest. The first transition at that point whose mean Kane energy is 1 eV or more lies 0.94 eV higher.", "Direct absorption that is under 1 per μm, but can still matter in a thick piece, begins at the least direct gap of 3.23 eV.", "The polarisations' onsets lie close together: their spread, from where one reaches 1 per μm to where all do, is 0.05 eV.", "Up to 10 eV, the mean ε₂, smoothed, has a peak of 12 at 7.8 eV.", "Sunlight (AM1.5G) offers 1.2 mA/cm² above the band gap of 3.14 eV, of which a film 500 nm thick on a mirror, with no reflection at its front, absorbs 0.1 by direct transitions. With only the radiative loss of a perfect absorber with that gap, a film's efficiency would be 0.2%.", "The remaining notes are on the crystal's structure and ground state.", "An estimate puts this formula's other structure higher. It rests on a stored DFT result in VASP's r²SCAN, shifted by a fit to the scale of our DFT code's r²SCAN. Only the shift depends on a structure that a learned potential relaxed."], "on_the_method": {"known_error": "We have no test with 4f electrons held in the core, and in our tests on 54 other crystals with direct gaps over 1.2 eV, it missed the refractive index measured below the gap by 3% on average."}}, "run_times": {"this_property": ["Our DFT code, HSE06 single point (5 atoms, 144 k-points): 12 s on 16 vCPUs (AMD EPYC).", "Our DFT code, r²SCAN single point with independent-particle optics, 2 runs (5 atoms, 243 k-points): 6 s (1 k-point for the optics, 20 empty bands) and 2.9 min (28 empty bands) on 4 vCPUs (AMD EPYC).", "Together these used 15 vCPU-minutes."]}}